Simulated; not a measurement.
{"formula": "Ba2PtSn3", "space_group": "Fmmm", "property": "Mössbauer parameters", "of": {"nucleus": "119Sn"}, "method": {"name": "r²SCAN", "program": "dft", "known_error": "In our tests its isomer shifts missed 27 measured ones by 0.12 mm/s on average, and its splittings were typically a quarter off, and too large for tin(II)."}, "notes": ["The parameters are for atoms at rest. Velocities are for the γ ray of 23.87 keV. The splitting has the sign of eQVzz, for the excited level's tabulated quadrupole moment Q of −132 mb (Stone, IAEA, INDC(NDS)-0833, 2021). A site's number counts its element's sites in the structure's order.", "The isomer shift is against CaSnO₃ or SnO₂, from the density at the nucleus by a straight line that is fitted to the measured shifts of 27 sites. How well it ranks similar crystals hasn't been tested.", "Spin–orbit coupling is left out, which can move the gradients at and beside Pt and Sn. In our tests it moved some heavy elements' by next to nothing, and Bi's in Bi₂Se₃ by over half."], "values": {"sites": {"Sn1": {"isomer_shift_mm_per_s": 2.01, "quadrupole_splitting_mm_per_s": -0.86, "Vzz_1e21_V_per_m2": 10.3, "asymmetry": 0.11, "Vzz_axis": "along a"}, "Sn2": {"isomer_shift_mm_per_s": 2.0, "quadrupole_splitting_mm_per_s": -0.85, "Vzz_1e21_V_per_m2": 10.3, "asymmetry": 0.06, "Vzz_axis": "at 90° to its shortest bond (to Pt)"}}, "mean_isomer_shift_mm_per_s": 2.01}, "structure": {"cell": {"a": 9.491, "b": 10.184, "c": 16.447}, "sites": [["Ba", "8f", 0.25, 0.25, 0.25], ["Ba", "8h", 0, 0.2475, 0], ["Pt", "8i", 0, 0, 0.1668], ["Sn", "8i", 0, 0, 0.3256], ["Sn", "16n", 0.239, 0, 0.0873]], "relaxed_in": "r²SCAN", "starting_structure": "a guess, made by putting other elements into a known structure and scaling its cell"}, "ground_state": {"method": "r²SCAN", "program": "dft", "energy_above_hull_meV_per_atom": 28, "magnetic_order": "none"}, "notes_on_the_results": {"notes": ["By Löwdin's projections, Sn1's valence shell holds 1.39 s and 2.85 p electrons, of which the p orbital along the axis of Vzz holds 0.83 electrons, and the two across it 1.01 each on average; Sn2's valence shell holds 1.39 s and 2.85 p electrons, of which the p orbital along the axis of Vzz holds 0.82 electrons, and the two across it 1.01 each on average. These counts move charge from anions to cations, so they compare only between sites with like neighbours, and to about 0.03 electron. In our tests an imbalance of under 0.2 electron followed the gradient poorly. In a few test crystals an s electron was worth about +3.6 mm/s of shift, and a p electron −0.4."]}, "run_times": {"this_property": ["r²SCAN single point with electric field gradients, 2 runs (12 atoms): 10 s (512 k-points) and 18 s (243 k-points) on 16 vCPUs.", "r²SCAN single point (12 atoms, 243 k-points): 19 s on 16 vCPUs (Intel Xeon).", "Together these used 13 vCPU-minutes."]}}